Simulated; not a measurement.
{"formula": "ScUS4", "space_group": "C2/m", "property": "refractive index and optical absorption", "method": {"name": "r²SCAN+rVV10 by independent particles, moved to HSE06's gap, without excitons, local fields, phonons or spin–orbit coupling", "program": "dft", "known_error": "We have no test on magnets, and in our tests on 54 other crystals with direct gaps over 1.2 eV, it missed the refractive index measured below the gap by 3% on average."}, "notes": ["Spin–orbit coupling, which is left out, splits a partly filled f shell, and may change the gap and this spectrum markedly.", "The onsets share the error of HSE06's gap. We have no test on such magnets, and in our tests on four magnetic dioxides of actinides HSE06 missed the measured gap by 0.3 eV on average.", "The remaining notes are on the crystal's structure and ground state.", "A partly filled 5f shell has several states in r²SCAN, and a calculation can end in one that is up to 0.1 eV per atom above the lowest, with another gap and another ranking of the magnetic orders.", "The ground state's moments on uranium are the spins alone, without the orbital moments that spin–orbit coupling brings. The real moments on uranium, and their order, may be quite different, or they may vanish.", "r²SCAN puts the filled 5f levels of uranium too high and the empty ones too low, so the real gap may be much wider than r²SCAN's.", "With spin–orbit coupling a gap in r²SCAN+rVV10 is usually too narrow, so it needn't be nearer the real one than the gap without.", "r²SCAN+rVV10 can choose the wrong magnetic order, or give one to a crystal that really has none."], "caution": "Some of these results are doubtful; see the notes after them.", "structure": {"cell": {"a": 13.365, "b": 3.901, "c": 6.523, "beta": 119.55}, "sites": [["Sc", "2a", 0, 0, 0], ["U", "2d", 0, 0.5, 0.5], ["S", "4i", 0.1211, 0, 0.7905], ["S", "4i", 0.3836, 0, 0.7164]], "relaxed_in": "r²SCAN+rVV10", "starting_structure": "a calculated one from the Alexandria database"}, "values": {"refractive_index_at_long_wavelengths": 2.55, "electronic_permittivity": 6.51, "refractive_index_at_589_nm": 2.8, "refractive_index_at_589_nm_by_polarisation": {"nearly perpendicular to the bc plane": 2.43, "along b": 2.88, "at 5° from c": 3.04}, "birefringence_at_long_wavelengths": 0.439, "birefringence_at_589_nm": 0.612, "abbe_number": null, "onset_of_direct_absorption_at_1_per_μm_eV": 2.34, "onset_above_band_gap_eV": 0.42, "onset_of_direct_absorption_at_10_per_μm_eV": 2.99, "direct_absorption_at_589_nm_per_μm": 0.055, "efficiency_of_an_ideal_solar_cell_0.5_μm_thick_by_direct_absorption_percent": 11.2}, "ground_state": {"method": "r²SCAN+rVV10", "program": "dft", "energy_above_hull_meV_per_atom": 72, "magnetic_order": "antiferromagnetic"}, "notes_on_the_results": {"notes": ["Every transition is moved up by 1.02 eV, which makes the least direct gap 2.06 eV, as in HSE06. The band gap in HSE06 is 1.92 eV, and without phonons nothing is absorbed between the two.", "The transition across r²SCAN+rVV10's least direct gap is forbidden or nearly so: its Kane energy 2|p|²/m is under 0.01 eV. The first transition at that point whose mean Kane energy is 1 eV or more lies 2.71 eV higher.", "Some polarisation reaches 1 per μm at 2.28 eV, and at 2.79 eV all of them do, a spread of 0.50 eV. The first polarisation lies at 8° from c and the last nearly perpendicular to the bc plane, 80° apart. In between, the strongest absorption falls back to 0.57 per μm, at 2.50 eV.", "Up to 9 eV, the mean ε₂, smoothed by 0.1 eV, has peaks of 8.7 at 4.9 eV and 5.6 at 7.0 eV.", "Light of 589 nm lies above the direct gap, so the index there is the real part of a complex one, which we haven't tested and which can change fast with the wavelength. The mean index rises by 0.2714 from 656 to 486 nm, for an Abbe number of 6.6, which doesn't count, since the crystal absorbs at or near those wavelengths.", "Sunlight (AM1.5G) offers 16.5 mA/cm² above the band gap of 1.92 eV, of which a film 500 nm thick on a mirror, with no reflection at its front, absorbs 7.6 by direct transitions. With only the radiative loss of a perfect absorber with that gap, a film's efficiency would be 11.2%.", "In a magnet one shift for all transitions is crude, and those within an ion's own shell, which colour many such crystals, are missing. Local fields would lower the index and the absorption most for light polarised perpendicular to its layers. In our tests on four layered semiconductors, that index less the one within the layers was 0.2 to 0.6 too high, so a large birefringence may be half the real one, and a small one many times too small or of the wrong sign. With uranium, spin–orbit coupling could lower the edge by anything from almost nothing to about 1.2 eV, and no value from this spectrum is corrected for that. If p, d or f levels of uranium form a band edge, spin–orbit coupling mixes them, which can brighten a weak or forbidden transition, though not one that parity forbids, and can shrink the spread between polarisations. r²SCAN+rVV10 misplaces the f levels of uranium, so the transitions from or to them are unreliable."]}, "run_times": {"this_property": ["HSE06 single point with band energies, 2 runs (12 atoms, 24 k-points, bands at 5 k-points, spin-polarised): 3.3 to 10 min each on 16 vCPUs.", "PBEsol+U single point, 2 runs (12 atoms, 12 k-points, spin-polarised): 18 s each on 4 vCPUs (Intel Xeon).", "PBEsol+U search for the lowest filling of the orbitals (12 atoms, 12 k-points, spin-polarised, light settings): 12 s on 4 vCPUs (AMD EPYC).", "r²SCAN+rVV10 single point with independent-particle optics, 2 runs (12 atoms, 144 k-points, spin-polarised): 33 s (1 k-point for the optics, 53 empty bands) and 19 min (89 empty bands, k·p interpolation between the k-points) on 16 vCPUs (AMD EPYC).", "Together these used 9.0 vCPU-hours."]}}